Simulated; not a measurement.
{"formula": "C8H22N8NiO10", "space_group": "P-1", "property": "refractive index and optical absorption", "method": {"name": "r²SCAN+rVV10 by independent particles, moved to HSE06's gap, without excitons, local fields, phonons or spin–orbit coupling", "program": "dft", "known_error": "We have no test on magnets, and in our tests on 54 other crystals with direct gaps over 1.2 eV, it missed the refractive index measured below the gap by 3% on average."}, "notes": ["In a magnet one shift for all transitions is crude, and those within an ion's own shell, which colour many such crystals, are missing.", "The onsets share the error of HSE06's gap. In our tests on 44 magnetic insulators of 3d metals, HSE06 missed the measured gap, mostly an edge of absorption, by 0.7 eV on average, and was usually too wide.", "Coordinates of k are in the reciprocal axes of the conventional cell.", "The remaining notes are on the crystal's structure and ground state.", "Without a U, the gap in r²SCAN+rVV10 of a compound with moments on an open d shell can be several times too narrow.", "r²SCAN+rVV10 can choose the wrong magnetic order, or give one to a crystal that really has none."], "caution": "The crystal's structure or ground state is in some doubt; see the notes after the results.", "values": {"refractive_index_at_long_wavelengths": 1.6, "electronic_permittivity": 2.55, "refractive_index_at_589_nm": 1.61, "refractive_index_at_589_nm_by_polarisation": {"at 52° from b": 1.5, "at 9° from c": 1.63, "at 21° from a": 1.69}, "birefringence_at_long_wavelengths": 0.184, "birefringence_at_589_nm": 0.191, "abbe_number": 70, "onset_of_direct_absorption_at_1_per_μm_eV": 6.9, "onset_above_band_gap_eV": 0.83, "onset_of_direct_absorption_at_10_per_μm_eV": 7.36, "direct_absorption_at_589_nm_per_μm": 0, "efficiency_of_an_ideal_solar_cell_0.5_μm_thick_by_direct_absorption_percent": 0.0}, "structure": {"cell": {"a": 6.792, "b": 7.148, "c": 9.449, "alpha": 103.9, "beta": 102.96, "gamma": 111.9}, "sites": [["Ni", "1a", 0, 0, 0], ["C", "2i", 0.1179, 0.2598, 0.5621], ["C", "2i", 0.197, 0.7368, 0.1198], ["C", "2i", 0.2493, 0.7877, 0.8586], ["C", "2i", 0.3057, 0.7209, 0.9971], ["O", "2i", 0.1068, 0.8624, 0.1438], ["O", "2i", 0.1268, 0.8843, 0.8468], ["O", "2i", 0.2117, 0.6254, 0.2029], ["O", "2i", 0.2931, 0.2859, 0.1054], ["O", "2i", 0.3343, 0.7454, 0.7573], ["N", "2i", 0.0807, 0.7379, 0.4622], ["N", "2i", 0.2143, 0.2752, 0.4521], ["N", "2i", 0.2283, 0.2502, 0.6933], ["N", "2i", 0.3997, 0.2274, 0.4649], ["H", "2i", 0.136, 0.7074, 0.3705], ["H", "2i", 0.1069, 0.2373, 0.3428], ["H", "2i", 0.1642, 0.7382, 0.5668], ["H", "2i", 0.143, 0.2066, 0.7648], ["H", "2i", 0.2845, 0.5561, 0.9527], ["H", "2i", 0.2777, 0.4169, 0.151], ["H", "2i", 0.3673, 0.2281, 0.6939], ["H", "2i", 0.3509, 0.0908, 0.3733], ["H", "2i", 0.4344, 0.2941, 0.1695], ["H", "2i", 0.4888, 0.8166, 0.0588], ["H", "2i", 0.526, 0.3491, 0.4537]], "relaxed_in": "r²SCAN+rVV10", "starting_structure": "a measured one from the Crystallography Open Database"}, "ground_state": {"method": "r²SCAN+rVV10", "program": "dft", "energy_above_hull_meV_per_atom": 110, "magnetic_order": "ferromagnetic", "kind_of_order_is_decided_in_this_method": false}, "notes_on_the_results": {"notes": ["Every transition is moved up by 2.50 eV, which makes the least direct gap 6.14 eV, as in HSE06. The band gap in HSE06 is 6.07 eV, and without a phonon or the flip of a spin nothing is absorbed between the two.", "The transition across r²SCAN+rVV10's least direct gap, at the zone-boundary point k = (0.5, −0.5, 0), is forbidden or nearly so: its Kane energy 2|p|²/m is under 0.01 eV. The first transition at that point whose mean Kane energy is 1 eV or more lies 2.61 eV higher.", "Direct absorption that is under 1 per μm, but can still matter in a thick piece, begins at the least direct gap of 6.14 eV.", "Some polarisation reaches 1 per μm at 6.88 eV, and at 7.27 eV all of them do, a spread of 0.38 eV. The first polarisation lies at 34° from b and the last at 59° from a, 88° apart.", "Up to 13 eV, the mean ε₂, smoothed by 0.1 eV, has peaks of 3.1 at 9.2 eV and 2.1 at 11.3 eV.", "The remaining notes are on the crystal's structure and ground state.", "The magnetic order is undecided, since the lowest states are too close to rank with confidence."]}, "run_times": {"this_property": ["HSE06 single point with band energies (49 atoms, 18 k-points, bands at 6 k-points, spin-polarised): 48 s on 16 vCPUs (AMD EPYC).", "r²SCAN+rVV10 single point with independent-particle optics (49 atoms, 120 k-points, 197 bands, k·p interpolation between the k-points, spin-polarised): 89 s on 16 vCPUs (AMD EPYC).", "r²SCAN+rVV10 single point with independent-particle optics (49 atoms, 120 k-points, 1 k-point for the optics, 75 empty bands, spin-polarised): 97 s on 16 vCPUs (AMD EPYC).", "Together these used 62 vCPU-minutes."]}}